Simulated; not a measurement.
{"formula": "PrMn7O12", "space_group": "R-3", "property": "relaxed structure and formation energy", "method": {"name": "r²SCAN+U (U = 1.7 eV on Mn)", "program": "our DFT code", "known_error": "On oxides and halides with a U in our tests, it missed measured formation enthalpies by 0.03 eV per atom and volumes by 1% on average. Its competing phases and elements may have used any of our builds. Put on one zero, their energies agreed within 0.13 meV per atom in nine of ten, but about one magnetic run in fifty ended in another state."}, "notes": ["A learned potential took the relaxation's first steps, and DFT finished it. No distortion of lower symmetry was looked for, except any that an order of spins or orbitals brings, so the crystal may be unstable against one.", "The hull is built from a list of measured and predicted phases of these elements, in the same method. Most of those were relaxed by a learned potential and then loosely by DFT, which in a few left the potential's cell as it was.", "The energies of the metals with a U, and of O₂, F₂ and Cl₂, each have a shift that is fitted to measured formation enthalpies.", "The states at the Fermi level are averaged over about 0.1 eV.", "A label such as Mn1 counts that element's sites, in the structure's order.", "The formation energy is relative to double hcp Pr, Mn's fitted energy and O₂'s fitted energy.", "Pr is calculated as trivalent, with its 4f electrons held in the core, so their moment and levels are left out. Its PAW file is pslibrary's, regenerated with an added f projector that was set by agreement with VASP.", "Holding 4f in the core leaves false steps in formation energy from one lanthanide to the next. In our tests against measurement, and relative to La₂O₃, the sesquioxides in plain r²SCAN are bound too weakly by 0.4 eV for each Pr, 0.25 for Nd and 0.1 for Sm, and too strongly by up to 0.1 for Tb to Er and 0.2 for Tm. Gd's and Lu's, with 4f in the valence, are 0.15 and 0.2 too weak on that scale. The steps are smaller in alloys. The energy above the hull mostly cancels these steps. A frozen 4f shell overstates the lanthanides' contraction.", "r²SCAN+U can choose the wrong magnetic order, or give one to a crystal that really has none."], "caution": "Some of these results are doubtful; see the notes after them.", "values": {"formation_energy_eV_per_atom": -2.256, "energy_above_hull_meV_per_atom": 12, "band_gap_eV": 0.0, "states_at_fermi_level_per_eV_per_atom": 0.11, "unenhanced_sommerfeld_coefficient_mJ_per_K2_per_mol_of_atoms": 0.25, "density_g_per_cm3": 5.7, "volume_Å3_per_atom": 10.46, "magnetic_order_without_4f_moments": "ferromagnetic", "kind_of_order_is_decided_in_this_method": false, "net_moment_without_4f_moments_μB_per_formula_unit": 28.0, "dimensions_of_bonding": 3, "is_polar": false, "nearest_neighbours_Å": {"Mn–O": 1.94, "Pr–O": 2.64}, "neighbours": {"Pr": "12 O (6 at 2.64 and 6 at 2.66 Å) [PrO₁₂ icosahedron]", "Mn1": "6 O at 1.96 Å [MnO₆ octahedron]", "Mn2": "6 O (2 at 1.97, 2 at 2.03 and 2 at 2.05 Å) [MnO₆ octahedron]", "Mn3": "8 O (4 at 1.94, 2 at 2.81 and 2 at 2.83 Å) [MnO₄ square, angles 85 to 95°; 4 more O at 3.34 to 3.36 Å]", "O1": "3 Mn (1 at 1.94, 1 at 1.96 and 1 at 2.05 Å) and 1 Pr at 2.64 Å", "O2": "4 Mn (3 at 1.94 to 2.03 and 1 at 2.81 Å) and 1 Pr at 2.66 Å"}, "shortest_distances_of_other_pairs_Å": {"Pr–Mn": 3.23, "Mn–Mn": 3.23}, "lowest_mixture_of_other_formulas": [{"formula": "PrMn2O5", "space_group": "Pbam", "share_of_atoms": 0.4, "formation_energy_eV_per_atom": -2.604, "structure_is_from": "the Materials Project"}, {"formula": "Mn3O4", "space_group": "I4_1/amd", "share_of_atoms": 0.35, "formation_energy_eV_per_atom": -2.061}, {"formula": "Mn2O3", "space_group": "Pbca", "share_of_atoms": 0.25, "formation_energy_eV_per_atom": -2.018, "structure_is_from": "the Materials Project"}], "energy_above_that_mixture_meV_per_atom": 12}, "structure": {"cell": {"a": 10.593, "c": 6.457}, "sites": [["Pr", "3a", 0, 0, 0], ["Mn", "3b", 0, 0, 0.5], ["Mn", "9d", 0.5, 0, 0.5], ["Mn", "9e", 0.5, 0, 0], ["O", "18f", 0.0105, 0.1558, 0.6751], ["O", "18f", 0.0468, 0.2661, 0.0854]], "relaxed_in": "r²SCAN+U (U = 1.7 eV on Mn)", "before_relaxation": {"source": "a calculated one from the Materials Project", "space_group": "R-3", "cell": {"a": 10.75, "c": 6.56}, "sites": [["Pr", "3a", 0, 0, 0], ["Mn", "3b", 0, 0, 0.5], ["Mn", "9d", 0.5, 0, 0.5], ["Mn", "9e", 0.5, 0, 0], ["O", "18f", 0.0084, 0.1532, 0.6769], ["O", "18f", 0.0457, 0.2662, 0.085]]}}, "notes_on_the_results": {"notes": ["Through its 12 O, Pr shares faces with 8 Mn, edges with 6 Mn, and corners with 12 Mn. Through their 6 O, Mn1 and Mn2 each share faces with 2 Pr, edges with 6 Mn, and corners with 6 Mn (Mn–O–Mn 138 to 139°). Through its 8 O, Mn3 shares edges with 2 Pr and 12 Mn, and corners with 4 Pr.", "Another structure of this formula, one from the Materials Project in space group C2/m, is level with the crystal, and has nearly the same volume.", "The relaxed crystal is itself among the listed phases, one from the Materials Project, and the Materials Project or the COD lists a sample in its space group.", "The Mn ions lie on a symmetry axis and, by a rough count from the net moment, may have their d level partly filled, and no run started from a Jahn–Teller distortion that alternates from ion to ion. So r²SCAN+U could have missed a gap that needs such a distortion, or an order of the orbitals or charges.", "Occupations of the d shells' natural orbitals, out of 1 for each spin, with U = 1.7 eV on Mn: Mn1, majority 0.99 × 3, 0.66 × 2 and minority 0.22 × 2, 0.10, 0.08 × 2; Mn2, majority 0.99 × 3, 0.87, 0.69 and minority 0.19, 0.16, 0.07, 0.06, 0.05; Mn3, majority 1.00, 0.99 × 2, 0.98, 0.57 and minority 0.24, 0.09, 0.08, 0.05 × 2.", "The electrons with a U may settle in several states, and this is the lowest that a search found in this cell.", "The crystal comes out as a metal with its U, which suits insulators: a U favours moments, and an order of charges or orbitals that would open a gap can be missed."]}, "run_times": {"relaxation_and_ground_state": ["The learned potential PET-OMat, first guess at the structure, which DFT may not use (20 atoms): 10 s on 4 vCPUs (AMD EPYC).", "Our DFT code, r²SCAN+U single point, 12 runs (20 atoms, spin-polarised): from 10 s (3×3×3 k-mesh, light settings) to 37 s (54 k-points) on 4 vCPUs (AMD EPYC), summing to 4.6 min.", "Our DFT code, r²SCAN+U single point, 19 runs (spin-polarised): from 6 s (20 atoms, 5×5×5 k-mesh, light settings) to 76 s (40 atoms, 80 k-points, light settings) on 16 vCPUs, summing to 9.0 min.", "Our DFT code, r²SCAN+U search for the lowest filling of the orbitals, 3 runs (spin-polarised, light settings): from 17 s to 4.5 min (both of those: 20 atoms, 3×3×3 k-mesh) on 4 vCPUs (AMD EPYC), summing to 6.8 min.", "Our DFT code, r²SCAN+U relaxation, 8 runs (spin-polarised): from 38 s (20 atoms, 6×6×6 k-mesh, 10 steps) to 6.3 min (40 atoms, 100 k-points, 11 steps) on 16 vCPUs (AMD EPYC), summing to 20 min.", "Our DFT code, r²SCAN+U single point with band energies, 2 runs (20 atoms, 8×8×8 k-mesh, spin-polarised): 32 s (bands at 22 k-points) and 43 s (bands at 172 k-points) on 16 vCPUs (AMD EPYC).", "Together these used 8.8 vCPU-hours."]}}